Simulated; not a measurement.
{"series": "Mo adatoms on Ru(0001), with a quarter monolayer of an adsorbate", "what_changes": "the adsorbate", "about": "These values are gathered from the members' own records, and the series may have further members that aren't given here. A pair of members is compared in the methods that have both. The methods disagree on it if two put it in opposite orders, each by more than any stated margin, and it's otherwise too close to tell if one is within that margin. Signs are counted likewise. A percentage is null where the mean size is within the margin. Agreement between methods doesn't show that they're right.", "quantities": [{"quantity": "barrier for hopping, in the easiest direction, in eV", "methods_and_checks": [{"for": ["none"], "about": "Plane-wave PAW in the DFT code. Sites and paths were searched on a learned potential that was corrected to each member's first method, and were converged in every semilocal one, while any hybrid's values are single points. A barrier for hopping is the highest saddle on the lowest route that was found from the adatom's lowest site to a copy of it, less that site's energy. On flat faces, mostly of metals, r²SCAN+rVV10's barriers have a median error of 26% against 87 measurements, which misses our mark of 20%."}, {"for": ["C", "N", "S", "Cl", "I"], "about": "Plane-wave PAW in the DFT code. Sites and paths were searched on a learned potential that was corrected to each member's first method, and were converged in every semilocal one, while any hybrid's values are single points. A barrier for hopping is the highest saddle on the lowest route that was found from the adatom's lowest site to a copy of it, less that site's energy. On flat faces, mostly of metals, r²SCAN+rVV10's barriers have a median error of 26% against 87 measurements, which misses our mark of 20%. No strained, capped, alloyed or partly covered metal was among them."}], "members": [{"member": "none", "r²SCAN+rVV10": 0.6, "PBEsol": 0.594, "RPBE": 0.557}, {"member": "C", "r²SCAN+rVV10": 0.57, "PBEsol": 0.582, "RPBE": 0.527}, {"member": "N", "note": "Its own record lists a doubt.", "r²SCAN+rVV10": 0.62, "RPBE": 0.713}, {"member": "S", "r²SCAN+rVV10": 0.943, "PBEsol": 0.882, "RPBE": 0.824}, {"member": "Cl", "note": "Its own record lists a doubt. In r²SCAN+rVV10, PBEsol and RPBE its slab has a lower, reconstructed top layer, from which any adsorption energy counts.", "r²SCAN+rVV10": 1.154, "PBEsol": 1.049, "RPBE": 0.923}, {"member": "I", "note": "Its own record lists a doubt. In r²SCAN+rVV10, PBEsol and RPBE its slab has a lower, reconstructed top layer, from which any adsorption energy counts.", "r²SCAN+rVV10": 0.562, "PBEsol": 0.543, "RPBE": 0.518}], "agreement": {"margin": 0.02, "all methods": {"on_each_member's_sign": {"agree": 6, "disagree": 0}, "on_each_pair's_order": {"agree": 12, "disagree": 0, "too_close_to_tell": 3}}, "RPBE against r²SCAN+rVV10": {"on_each_member's_sign": {"agree": 6, "disagree": 0}, "on_each_pair's_order": {"agree": 13, "disagree": 0, "too_close_to_tell": 2}, "mean_difference": -0.0645, "mean_absolute_difference_as_percent_of_the_mean_size": 12.9, "mean_absolute_difference_in_changes_between_members_as_percent_of_their_mean_size": 45.1}, "PBEsol against r²SCAN+rVV10": {"on_each_member's_sign": {"agree": 5, "disagree": 0}, "on_each_pair's_order": {"agree": 8, "disagree": 0, "too_close_to_tell": 2}, "mean_difference": -0.0358, "mean_absolute_difference_as_percent_of_the_mean_size": 5.3, "mean_absolute_difference_in_changes_between_members_as_percent_of_their_mean_size": 18.6}}}, {"quantity": "adsorption energy, in eV", "methods_and_checks": ["Plane-wave PAW in the DFT code. Sites and paths were searched on a learned potential that was corrected to each member's first method, and were converged in every semilocal one, while any hybrid's values are single points. An adsorption energy is from the clean slab and the free atom, and is negative where the atom binds. Against 26 measured adsorption energies of metal atoms, nearly all on metals, r²SCAN+rVV10's median error is 26% (0.53 eV; always guessing the measured median gives 15%), and it binds too strongly in 21. That misses our mark of 10%."], "members": [{"member": "none", "r²SCAN+rVV10": -5.057, "PBEsol": -6.111, "RPBE": -4.798}, {"member": "C", "r²SCAN+rVV10": -4.654, "PBEsol": -5.793, "RPBE": -4.447}, {"member": "N", "note": "Its own record lists a doubt.", "PBEsol": -5.637, "r²SCAN+rVV10": -4.452, "RPBE": -4.269}, {"member": "O", "note": "Its own record lists a doubt, and the adatom is only metastable on the surface.", "r²SCAN+rVV10": -5.187, "PBEsol": -6.201, "RPBE": -5.444}, {"member": "S", "r²SCAN+rVV10": -4.889, "PBEsol": -5.96, "RPBE": -4.572}, {"member": "Cl", "note": "Its own record lists a doubt. In r²SCAN+rVV10, PBEsol and RPBE its slab has a lower, reconstructed top layer, from which any adsorption energy counts.", "r²SCAN+rVV10": -5.189, "PBEsol": -6.092, "RPBE": -5.084}, {"member": "I", "note": "Its own record lists a doubt. In r²SCAN+rVV10, PBEsol and RPBE its slab has a lower, reconstructed top layer, from which any adsorption energy counts.", "r²SCAN+rVV10": -4.463, "PBEsol": -5.482, "RPBE": -4.181}], "agreement": {"margin": 0.02, "all methods": {"on_each_member's_sign": {"agree": 7, "disagree": 0}, "on_each_pair's_order": {"agree": 18, "disagree": 0, "too_close_to_tell": 3}}, "PBEsol against r²SCAN+rVV10": {"on_each_member's_sign": {"agree": 7, "disagree": 0}, "on_each_pair's_order": {"agree": 18, "disagree": 0, "too_close_to_tell": 3}, "mean_difference": -1.05, "mean_absolute_difference_as_percent_of_the_mean_size": 21.8, "mean_absolute_difference_in_changes_between_members_as_percent_of_their_mean_size": 28.3}, "RPBE against r²SCAN+rVV10": {"on_each_member's_sign": {"agree": 7, "disagree": 0}, "on_each_pair's_order": {"agree": 19, "disagree": 0, "too_close_to_tell": 2}, "mean_difference": 0.157, "mean_absolute_difference_as_percent_of_the_mean_size": 4.8, "mean_absolute_difference_in_changes_between_members_as_percent_of_their_mean_size": 53.0}}}]}